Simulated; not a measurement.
{"molecule": "W(CO)4(PF3)", "what": "How tetracarbonyl(trifluorophosphine)tungsten ionises, takes up an electron and breaks into ions, in the gas", "formula": "C4F3O4PW", "ligands": {"CO": "carbonyl", "PF3": "trifluorophosphine"}, "about": "Each species is calculated as one molecule in vacuum, in its lowest form found. Molecules are chosen to fill series, and some have never been made.", "series": ["The ions of M(CO)4(PF3), in the gas", "The ions of W(CO)4L (L neutral), in the gas", "Ions by the loss of CO from M(CO)4(PF3), in the gas", "Ions by the loss of CO from W(CO)4L (L neutral), in the gas", "Ions by the loss of PF3 from M(CO)4(PF3), in the gas", "Ions by the loss of L from W(CO)4L (L neutral), in the gas"], "method": {"program": "PySCF 2.15.1, with density fitting. Our own code converges most of its orbitals, by direct minimisation, moves the atoms, and does some of its sums in a faster order.", "structures": "Relaxed in ωB97X-D3(BJ) and def2-TZVP (def2-SVP on C and H past 12 atoms), with core potentials beyond Kr, and with diffuse s and p functions for an anion. Differences of its forces gave the harmonic vibrations. Hirshfeld's charges and spins rest on spherical, spin-restricted Hartree–Fock atoms in their ground configurations, with fractional fillings.", "search": "A neutral's shapes, conformers and spins were searched with the learned potential OrbMol-v2, and then with DFT. Each ion was relaxed in its likely spins, first in def2-SVP, from the neutral's structure, from forms that the potential proposed and, with up to 8 atoms, from stretched and bent ones. It's the lowest form that any start reached, even if its bonds changed. Other isomers weren't searched for, and may lie lower.", "energies": "Differences of single points on those structures, with all electrons and scalar relativity (X2C), in x2c-TZVPPall with diffuse s, p and d functions (on H, x2c-TZVPall with a diffuse s). Each electronic state is the lowest found in ωB97X-D3(BJ), and the other methods start from it. Open shells are unrestricted, and so is a singlet where that was found to lower it. The main method is ωB97M-V, whose VV10 term is added after convergence, and B2GP-PLYP is a double hybrid. Each species has the spin that is lowest in ωB97M-V, unless all three other functionals put another lower. PBE0, and r²SCAN more so, tend to spread a hole or an extra electron too widely, which makes such ions too stable. An anion counts only if it holds its electron, in ωB97M-V and at its own structure, since the energy of one that doesn't depends on the basis.", "shared_terms": "Every method's value includes the same spin–orbit shift, from two-component X2C with Boettger's screening, in a split-valence basis, with 30% exact and 70% non-collinear Slater exchange, whose spin part is scaled where a transition metal's spin would otherwise change. In tests that scaling itself lowered a state by up to 0.14 eV (2% of an ionisation energy), and which states had it isn't recorded. The shift can also miss much of a degenerate level's lowering, which matters most in small radicals of heavy metals. Adiabatic values and thresholds are for 0 K, with the same unscaled zero-point energies. Vertical ones have none. An affinity is positive where the anion lies below the neutral.", "neutrals_whose_search_was_refined_in_PBE0-D3(BJ)_in_dft": ["W(CO)4(PF3)", "CO", "W(CO)4", "PF3"]}, "checks_against_measurements": ["On 24 measured vertical ionisation energies of transition metals' compounds (d⁰ and d¹⁰ halides and oxides, metallocenes and two carbonyls), ωB97M-V is off by a mean of 0.22 eV (2.3%), which passes the limit of 5% that was set beforehand, as do its trends. It had no case like this one, so this counts as unchecked.", "On 23 measured adiabatic ionisation energies of transition metals' compounds (small oxides, carbonyls, Cp compounds and three monofluorides), ωB97M-V is off by a mean of 0.22 eV (2.9%), which passes the limit of 5% that was set beforehand, as do its trends. It had no case like this one, so this counts as unchecked.", "On 36 measured adiabatic electron affinities of transition metals' compounds (mostly oxides and carbonyls, with only two halides), ωB97M-V is off by a mean of 0.20 eV (9.8%), which passes the limit of 12% that was set beforehand, as do its trends. It had no case like this one, so this counts as unchecked.", "On 14 measured vertical detachment energies (two thirds of them of metal halides' closed-shell anions), ωB97M-V is off by a mean of 0.13 eV (2.7%), but that is too few to judge. It gave no value for 1 more. Its mean signed error is -2.0%, and its largest is 0.22 eV. Its differences between related molecules are 17% off, and 5 of the 5 that are clearly not zero have the right sign. The other methods' mean errors are PBE0-D3(BJ) 11.1% on 14, r²SCAN-D4 15.0% on 14, B2GP-PLYP-D3(BJ) 5.4% on 14, CCSD(T) 1.2% on 14.", "On 16 measured thresholds of dissociative ionisation (of halomethanes, three hydrides and three carbonyls), ωB97M-V is off by a mean of 0.25 eV (2.1%), which passes the limit of 3% that was set beforehand, as do its trends. It had no case like this one, so this counts as unchecked.", "Vertical affinities and the other thresholds have no check of their own."], "check_of_the_search": "120 of these molecules, of up to 25 atoms, were drawn at random and calculated again from other starts, with twice the search. Of 63 main-group ones, 59 kept their ionisation energies and adiabatic affinity within 0.05 eV (about 0.5% of an ionisation energy), and in 1 a value changed by over 0.2 eV or only one search found the ion. Of 57 with a transition metal, 54 kept their ionisation energies and adiabatic affinity within 0.05 eV (about 0.5% of an ionisation energy), and in none a value changed by over 0.2 eV or only one search found the ion.", "check_in_a_second_code": "Psi4 1.11 repeated ωB97M-V's single points for 56 small molecules drawn at random, from its own first guess and with no search for the electronic state. Of 99 adiabatic ionisation energies and affinities, 88 agree within 0.02 eV (about 0.2% of an ionisation energy, or 1% of an affinity), and 9 differ by over 0.1 eV. In 8 of those Psi4's total energies are the higher, as they would be if it stopped in a higher state. The median difference is 0.3 meV. ", "doubts": ["Some of these results are doubtful; see the notes after them."], "ionisation": {"vertical_ionisation_energy": {"eV": {"ωB97M-V": 8.23, "PBE0-D3(BJ)": 8.54, "r²SCAN-D4": 8.63, "B2GP-PLYP-D3(BJ)": 8.6}, "agreement": "They agree on its sign, and span 0.40 eV (5% of ωB97M-V's).", "of_which_eV": {"spin–orbit": -0.09}}, "adiabatic_ionisation_energy": {"eV": {"ωB97M-V": 7.97, "PBE0-D3(BJ)": 8.35, "r²SCAN-D4": 8.48, "B2GP-PLYP-D3(BJ)": 8.43}, "agreement": "They agree on its sign, and span 0.51 eV (6% of ωB97M-V's).", "of_which_eV": {"zero-point": -0.02, "spin–orbit": -0.03}}, "the_ion's_relaxation_from_the_neutral's_structure_in_ωB97M-V_eV": -0.29, "the_orbital_that_is_emptied_in_ωB97M-V": {"percent_on": {"W 5d": 65, "O 2p": 21, "C 2p": 12}, "rms_radius_Å": 1.9, "without_that_electron_it_is_a": "doublet"}}, "attachment": {"vertical_electron_affinity": {"eV": {"ωB97M-V": 1.98, "PBE0-D3(BJ)": 2.11, "r²SCAN-D4": 2.15, "B2GP-PLYP-D3(BJ)": 2.03}, "agreement": "They agree on its sign, and span 0.17 eV (9% of ωB97M-V's).", "of_which_eV": {"spin–orbit": -0.01}}, "adiabatic_electron_affinity": {"eV": {"ωB97M-V": 2.24, "PBE0-D3(BJ)": 2.36, "r²SCAN-D4": 2.46, "B2GP-PLYP-D3(BJ)": 2.29}, "agreement": "They agree on its sign, and span 0.22 eV (10% of ωB97M-V's).", "of_which_eV": {"zero-point": 0.04, "spin–orbit": -0.03}}, "anion's_vertical_detachment_energy": {"eV": {"ωB97M-V": 2.54, "PBE0-D3(BJ)": 2.65, "r²SCAN-D4": 2.66, "B2GP-PLYP-D3(BJ)": 2.54}, "agreement": "They agree on its sign, and span 0.12 eV (5% of ωB97M-V's).", "of_which_eV": {"spin–orbit": -0.01}}, "the_ion's_relaxation_from_the_neutral's_structure_in_ωB97M-V_eV": -0.25, "the_extra_electron's_orbital_in_the_relaxed_anion_in_ωB97M-V": {"percent_on": {"C 2p": 41, "W 5d": 24, "O 2p": 18, "W 6s": 6, "beyond the free atoms' filled and partly filled shells": 6}, "rms_radius_Å": 2.2, "without_that_electron_it_is_a": "singlet"}}, "breaking": {"a_threshold_is": "The least energy that an electron has to bring, for two parts at rest in their lowest forms. An ion can appear later than that, since no barrier or rate of breaking is calculated, and attachment happens only at the molecule's resonances, which aren't calculated either. A negative threshold means that the step gives out energy. To break a bond into neutrals or an ion pair, an electron usually has to excite the molecule first, which can take several eV more than the energy given. Only the breaks that are listed were calculated, and another, such as one within a ligand or the loss of H2 or HX, may need less.", "breaks": [{"parts": [{"species": "W(CO)3(PF3)", "name": "tricarbonyl(trifluorophosphine)tungsten", "spins": {"W(CO)3(PF3)": "singlet", "W(CO)3(PF3)⁺": "doublet", "W(CO)3(PF3)⁻": "doublet"}, "in_ωB97M-V_eV": {"adiabatic ionisation energy": 7.9, "adiabatic electron affinity": 2.05}}, {"species": "CO", "name": "carbon monoxide", "spins": {"CO": "singlet", "CO⁺": "doublet"}, "in_ωB97M-V_eV": {"adiabatic ionisation energy": 14.21}, "notes": ["No form of CO⁻ was found that holds its electron and lies less than 1 eV above CO, in ωB97X-D3(BJ) and without zero-point energy."]}], "thresholds": [{"bond dissociation energy at 0 K": "W(CO)4(PF3) → W(CO)3(PF3) + CO", "eV": {"ωB97M-V": 1.86, "PBE0-D3(BJ)": 2.09, "r²SCAN-D4": 2.15, "B2GP-PLYP-D3(BJ)": 2.04}, "agreement": "They agree on its sign, and span 0.29 eV (16% of ωB97M-V's).", "of_which_eV": {"zero-point": -0.08, "spin–orbit": 0.01}}, {"dissociative ionisation": "e⁻ + W(CO)4(PF3) → W(CO)3(PF3)⁺ + CO + 2 e⁻", "eV": {"ωB97M-V": 9.76, "PBE0-D3(BJ)": 10.29, "r²SCAN-D4": 10.44, "B2GP-PLYP-D3(BJ)": 10.36}, "agreement": "They agree on its sign, and span 0.68 eV (7% of ωB97M-V's).", "of_which_eV": {"zero-point": -0.09, "spin–orbit": 0.0}, "dissociation_energy_of_W(CO)4(PF3)⁺_into_these_in_ωB97M-V_eV": 1.79}, {"dissociative ionisation": "e⁻ + W(CO)4(PF3) → W(CO)3(PF3) + CO⁺ + 2 e⁻", "eV": {"ωB97M-V": 16.08, "PBE0-D3(BJ)": 16.07, "r²SCAN-D4": 15.98, "B2GP-PLYP-D3(BJ)": 16.07}, "agreement": "They agree on its sign, and span 0.10 eV (1% of ωB97M-V's).", "of_which_eV": {"zero-point": -0.07, "spin–orbit": 0.01}, "dissociation_energy_of_W(CO)4(PF3)⁺_into_these_in_ωB97M-V_eV": 8.11}, {"dissociative attachment": "e⁻ + W(CO)4(PF3) → W(CO)3(PF3)⁻ + CO", "eV": {"ωB97M-V": -0.19, "PBE0-D3(BJ)": -0.1, "r²SCAN-D4": -0.14, "B2GP-PLYP-D3(BJ)": -0.1}, "agreement": "They agree on its sign, and span 0.09 eV (47% of ωB97M-V's).", "of_which_eV": {"zero-point": -0.12, "spin–orbit": -0.01}, "dissociation_energy_of_W(CO)4(PF3)⁻_into_these_in_ωB97M-V_eV": 2.05}, {"ion pair": "e⁻ + W(CO)4(PF3) → W(CO)3(PF3)⁻ + CO⁺ + e⁻", "eV": {"ωB97M-V": 14.02, "PBE0-D3(BJ)": 13.88, "r²SCAN-D4": 13.7, "B2GP-PLYP-D3(BJ)": 13.93}, "agreement": "They agree on its sign, and span 0.32 eV (2% of ωB97M-V's).", "of_which_eV": {"zero-point": -0.11, "spin–orbit": -0.01}}]}, {"parts": [{"species": "W(CO)4", "name": "tetracarbonyltungsten", "spins": {"W(CO)4": "singlet", "W(CO)4⁺": "doublet", "W(CO)4⁻": "doublet"}, "in_ωB97M-V_eV": {"adiabatic ionisation energy": 7.83, "adiabatic electron affinity": 1.85}}, {"species": "PF3", "name": "phosphorus trifluoride", "spins": {"PF3": "singlet", "PF3⁺": "doublet", "PF3⁻": "doublet"}, "in_ωB97M-V_eV": {"adiabatic ionisation energy": 11.4, "adiabatic electron affinity": -0.36}}], "thresholds": [{"bond dissociation energy at 0 K": "W(CO)4(PF3) → W(CO)4 + PF3", "eV": {"ωB97M-V": 1.77, "PBE0-D3(BJ)": 1.84, "r²SCAN-D4": 1.83, "B2GP-PLYP-D3(BJ)": 1.93}, "agreement": "They agree on its sign, and span 0.16 eV (9% of ωB97M-V's).", "of_which_eV": {"zero-point": -0.05, "spin–orbit": -0.02}}, {"dissociative ionisation": "e⁻ + W(CO)4(PF3) → W(CO)4⁺ + PF3 + 2 e⁻", "eV": {"ωB97M-V": 9.6, "PBE0-D3(BJ)": 10.06, "r²SCAN-D4": 10.19, "B2GP-PLYP-D3(BJ)": 10.24}, "agreement": "They agree on its sign, and span 0.64 eV (7% of ωB97M-V's).", "of_which_eV": {"zero-point": -0.07, "spin–orbit": -0.04}, "dissociation_energy_of_W(CO)4(PF3)⁺_into_these_in_ωB97M-V_eV": 1.63}, {"dissociative ionisation": "e⁻ + W(CO)4(PF3) → W(CO)4 + PF3⁺ + 2 e⁻", "eV": {"ωB97M-V": 13.17, "PBE0-D3(BJ)": 13.02, "r²SCAN-D4": 12.85, "B2GP-PLYP-D3(BJ)": 13.19}, "agreement": "They agree on its sign, and span 0.34 eV (3% of ωB97M-V's).", "of_which_eV": {"zero-point": -0.02, "spin–orbit": -0.02}, "dissociation_energy_of_W(CO)4(PF3)⁺_into_these_in_ωB97M-V_eV": 5.2}, {"dissociative attachment": "e⁻ + W(CO)4(PF3) → W(CO)4⁻ + PF3", "eV": {"ωB97M-V": -0.08, "PBE0-D3(BJ)": -0.19, "r²SCAN-D4": -0.33, "B2GP-PLYP-D3(BJ)": -0.05}, "agreement": "They leave its sign open, as one is within 0.05 eV of zero, and span 0.28 eV (350% of ωB97M-V's).", "of_which_eV": {"zero-point": -0.08, "spin–orbit": -0.04}, "dissociation_energy_of_W(CO)4(PF3)⁻_into_these_in_ωB97M-V_eV": 2.16}, {"dissociative attachment": "e⁻ + W(CO)4(PF3) → W(CO)4 + PF3⁻", "eV": {"ωB97M-V": 2.13, "PBE0-D3(BJ)": 2.05, "r²SCAN-D4": 2.0, "B2GP-PLYP-D3(BJ)": 2.27}, "agreement": "They agree on its sign, and span 0.27 eV (13% of ωB97M-V's).", "of_which_eV": {"zero-point": -0.13, "spin–orbit": -0.02}, "dissociation_energy_of_W(CO)4(PF3)⁻_into_these_in_ωB97M-V_eV": 4.38}, {"ion pair": "e⁻ + W(CO)4(PF3) → W(CO)4⁺ + PF3⁻ + e⁻", "eV": {"ωB97M-V": 9.97, "PBE0-D3(BJ)": 10.27, "r²SCAN-D4": 10.36, "B2GP-PLYP-D3(BJ)": 10.58}, "agreement": "They agree on its sign, and span 0.61 eV (6% of ωB97M-V's).", "of_which_eV": {"zero-point": -0.15, "spin–orbit": -0.04}}]}], "notes": ["In ωB97M-V the lowest dissociative ionisation here is e⁻ + W(CO)4(PF3) → W(CO)4⁺ + PF3 + 2 e⁻, at 9.60 eV. It's the lowest in the other methods too.", "In ωB97M-V the lowest dissociative attachment here is e⁻ + W(CO)4(PF3) → W(CO)3(PF3)⁻ + CO, at -0.19 eV. Another is lower in PBE0-D3(BJ) and r²SCAN-D4."]}, "structures": [{"species": "W(CO)4(PF3)", "spin": "singlet", "in_ωB97X-D3(BJ)": {"parts": [{"part": "W", "count": 1, "Hirshfeld_charge_e": 0.08}, {"part": "CO", "count": 3, "distances_Å": {"W–C": 2.062}, "Hirshfeld_charge_e": 0.01}, {"part": "CO", "count": 1, "distances_Å": {"W–C": 1.943}, "Hirshfeld_charge_e": -0.1}, {"part": "PF3", "count": 1, "distances_Å": {"W–P": 2.343}, "Hirshfeld_charge_e": 0.03}], "angles_degrees": {"C–W–C": [89, 90, 91, 178], "C–W–P": [86, 89, 175]}, "zero_point_energy_eV": 1.198, "atoms_Å": "W 0.000 0.000 0.000; C -0.043 2.061 0.010; O -0.144 3.198 0.028; C 0.292 -0.039 2.038; O 0.410 -0.082 3.173; C -1.924 -0.005 0.273; O -3.067 -0.007 0.434; C -0.285 -0.032 -2.039; O -0.487 -0.072 -3.163; F 1.120 -3.257 -0.149; P -0.142 -2.338 0.020; F -0.733 -3.027 1.293; F -1.052 -3.034 -1.044"}}, {"species": "W(CO)4(PF3)⁺", "spin": "doublet", "⟨S²⟩_in_ωB97M-V": 0.75, "spins_relaxed": ["doublet", "quartet"], "starts_relaxed": {"by the learned potential": 40, "by DFT": 5}, "in_ωB97X-D3(BJ)": {"parts": [{"part": "W", "count": 1, "Hirshfeld_charge_e": 0.26, "Hirshfeld_spin": 0.68}, {"part": "CO", "count": 2, "distances_Å": {"W–C": 2.112}, "Hirshfeld_charge_e": 0.14, "Hirshfeld_spin": 0.04}, {"part": "CO", "count": 1, "distances_Å": {"W–C": 2.001}, "Hirshfeld_charge_e": 0.1, "Hirshfeld_spin": 0.15}, {"part": "CO", "count": 1, "distances_Å": {"W–C": 2.102}, "Hirshfeld_charge_e": 0.13, "Hirshfeld_spin": 0.05}, {"part": "PF3", "count": 1, "distances_Å": {"W–P": 2.41}, "Hirshfeld_charge_e": 0.23, "Hirshfeld_spin": 0.04}], "angles_degrees": {"C–W–C": [85, 89, 93, 95, 178], "C–W–P": [85, 87, 94, 179]}, "zero_point_energy_eV": 1.178, "atoms_Å": "W 0.000 0.000 0.000; C 0.089 2.108 -0.085; O 0.102 3.235 -0.143; C 0.257 -0.128 2.087; O 0.371 -0.224 3.207; C -1.997 -0.031 0.121; O -3.131 -0.052 0.188; C -0.173 0.102 -2.093; O -0.291 0.163 -3.215; F 1.080 -3.167 -0.606; P -0.081 -2.408 0.074; F -0.114 -3.105 1.450; F -1.305 -3.065 -0.597"}}, {"species": "W(CO)4(PF3)⁻", "spin": "doublet", "⟨S²⟩_in_ωB97M-V": 0.76, "spins_relaxed": ["doublet", "quartet"], "starts_relaxed": {"by the learned potential": 22, "by DFT": 4}, "in_ωB97X-D3(BJ)": {"parts": [{"part": "W", "count": 1, "Hirshfeld_charge_e": -0.12, "Hirshfeld_spin": 0.39}, {"part": "CO", "count": 4, "distances_Å": {"W–C": 2.036}, "Hirshfeld_charge_e": -0.17, "Hirshfeld_spin": 0.16}, {"part": "PF3", "count": 1, "distances_Å": {"W–P": 2.222}, "Hirshfeld_charge_e": -0.2, "Hirshfeld_spin": -0.03}], "angles_degrees": {"C–W–C": [89, 90, 171], "C–W–P": [94, 95, 96]}, "zero_point_energy_eV": 1.158, "atoms_Å": "W 0.000 0.000 0.000; C -0.441 1.579 -1.207; O -0.685 2.478 -1.896; C -0.276 1.176 1.639; O -0.423 1.845 2.573; C 0.123 -1.639 1.211; O 0.200 -2.569 1.895; C -0.031 -1.235 -1.625; O -0.036 -1.935 -2.547; F 3.207 -0.271 0.973; P 2.189 0.376 -0.073; F 2.793 1.848 0.072; F 3.083 0.009 -1.345"}}], "notes_on_the_results": {"doubts": ["ωB97M-V lies 0.54 eV outside the other functionals' range for e⁻ + W(CO)4(PF3) → W(CO)3(PF3)⁺ + CO + 2 e⁻ (and over 0.3 eV for the vertical ionisation energy, the adiabatic ionisation energy and 2 more thresholds), so the main value is unsure. In smaller compounds of transition metals where it did so, CCSD(T) usually lay towards the others."]}, "run_times": ["ωB97X-D3(BJ) relaxations of a neutral species, with its vibrations, and its single points in four functionals and with spin–orbit coupling, and its ions at that structure, its Hartree–Fock orbitals and its dipole in small fields, in PySCF, 2 runs (11 to 13 atoms): 1,700 to 2,486 s each on 16 vCPUs (AMD EPYC, Intel Xeon).", "search over the ions' shapes, conformers and spins, with the learned potential OrbMol-v2, 4 runs (4 to 13 atoms): 19 to 70 s each on 4 vCPUs (AMD EPYC).", "ωB97X-D3(BJ) relaxations of a cation, with its vibrations, and its single points in four functionals and with spin–orbit coupling, in PySCF, 2 runs (11 to 13 atoms): 2,009 to 2,037 s each on 16 vCPUs (AMD EPYC).", "ωB97X-D3(BJ) relaxations of an anion, with its vibrations, and its single points in four functionals and with spin–orbit coupling, in PySCF, 2 runs (11 to 13 atoms): 2,723 to 2,841 s each on 16 vCPUs (AMD EPYC, Intel Xeon).", "search over shapes, conformers and spins, with the learned potential OrbMol-v2 (11 atoms): 31 s on 4 vCPUs (Intel Xeon).", "ωB97X-D3(BJ) relaxations of a neutral species, with its vibrations, and its single points in four functionals and with spin–orbit coupling, and its ions at that structure, its Hartree–Fock orbitals and its dipole in small fields, in PySCF, 2 runs (2 to 4 atoms): 21 to 63 s each on 4 vCPUs (AMD EPYC).", "ωB97X-D3(BJ) relaxations of a cation, with its vibrations, and its single points in four functionals and with spin–orbit coupling, in PySCF, 2 runs (2 to 4 atoms): 26 to 135 s each on 4 vCPUs (AMD EPYC).", "ωB97X-D3(BJ) relaxations of an anion, in PySCF (2 atoms): 14 s on 4 vCPUs (AMD EPYC).", "ωB97X-D3(BJ) relaxations of a neutral species, with its vibrations, and its single points in four functionals and with spin–orbit coupling, and its ions at that structure, its Hartree–Fock orbitals and its dipole in small fields, in PySCF (9 atoms): 1,508 s on 8 vCPUs (AMD EPYC).", "ωB97X-D3(BJ) relaxations of a cation, with its vibrations, and its single points in four functionals and with spin–orbit coupling, in PySCF (9 atoms): 2,378 s on 8 vCPUs (AMD EPYC).", "ωB97X-D3(BJ) relaxations of an anion, with its vibrations, and its single points in four functionals and with spin–orbit coupling, in PySCF (9 atoms): 2,426 s on 8 vCPUs (AMD EPYC).", "ωB97X-D3(BJ) relaxations of an anion, with its vibrations, and its single points in four functionals and with spin–orbit coupling, in PySCF (4 atoms): 226 s on 4 vCPUs (AMD EPYC)."]}